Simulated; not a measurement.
{"formula": "GaSi3C3N", "space_group": "Pm", "property": "effective masses", "method": {"name": "r²SCAN without spin–orbit coupling or phonons, as the bare bands' conductivity masses, averaged over each edge's carriers at 300 K", "program": "The DFT code and BoltzTraP2 26.3.1", "known_error": "In our tests against HSE06 with spin–orbit coupling, r²SCAN's mean masses were 8% off for the electrons of 12 semiconductors and 13% off for the holes of nine, which were mostly too light."}, "notes": ["A carrier's mass is the harmonic mean over directions.", "The distance to the next band is the least at one k-point, among the states within 0.1 eV of the edge.", "Coordinates of k are in the reciprocal axes of the conventional cell.", "The remaining notes are on the crystal's structure and ground state.", "The gap in r²SCAN is typically 20 to 30% too narrow, by our tests."], "values": {"electron_mass_mₑ": 0.44, "electron_masses_by_direction_mₑ": {"at 7° from the normal to the ab plane": 0.4, "along b": 0.41, "at 7° from a": 0.52}, "electron_density_of_states_mass_mₑ": 0.68, "effective_density_of_conduction_states_at_300_K_per_cm3": 1.4e+19, "conduction_bottom_at": "near k = (0.38, 0.5, −0.5)", "distance_to_the_next_conduction_band_eV": 0.63, "hole_mass_mₑ": 0.84, "hole_masses_by_direction_mₑ": {"along b": 0.42, "at 13° from the normal to the bc plane": 1.5, "at 13° from c": 2.0}, "hole_density_of_states_mass_mₑ": 1.1, "effective_density_of_valence_states_at_300_K_per_cm3": 2.8e+19, "valence_top_at": "Γ", "distance_to_the_next_valence_band_eV": 0.05}, "structure": {"cell": {"a": 5.072, "b": 3.092, "c": 5.364, "beta": 90.24}, "sites": [["Ga", "1a", 0, 0, 0], ["Si", "1a", 0.4933, 0, 0.6675], ["Si", "1b", 0.5005, 0.5, 0.1738], ["Si", "1b", 0.9893, 0.5, 0.5014], ["C", "1a", 0.3956, 0, 0.0061], ["C", "1a", 0.8629, 0, 0.652], ["C", "1b", 0.3637, 0.5, 0.5009], ["N", "1b", 0.8582, 0.5, 0.1903]], "relaxed_in": "r²SCAN", "starting_structure": "a calculated one from the Alexandria database"}, "ground_state": {"method": "r²SCAN", "program": "dft", "energy_above_hull_meV_per_atom": 43, "magnetic_order": "none"}, "run_times": {"this_property": ["r²SCAN single point with band energies, 6 runs (8 atoms, 108 k-points): from 6 s (bands at 1 k-point) to 12 s (bands at 261 k-points) on 4 vCPUs (AMD EPYC), summing to 57 s.", "BoltzTraP2, band interpolation and Boltzmann transport (8 atoms, 4 bands, 691 irreducible k-points): 14 s on 4 vCPUs (AMD EPYC).", "Together these used 4.7 vCPU-minutes."]}}